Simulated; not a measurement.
{"formula": "Y2O3", "space_group": "Ia-3", "property": "lattice thermal conductivity", "of": {"temperature_K": 300}, "method": {"name": "the phonons' Boltzmann equation with three-phonon, four-phonon and isotope scattering, and wave-like tunnelling between branches, on forces from r²SCAN", "program": "Our DFT code, phono3py 4.13 and FourPhonon 1.3, with our own scripts for the force constants", "known_error": "In our test of r²SCAN near 300 K on 44 crystals that are bonded in three dimensions, it lay typically 13% above single crystals' measured values and 50% above polycrystals', and one in ten was off by a factor of 2."}, "notes": ["The conductivity is a mean over directions, for the perfect lattice as it is at 0 K, whether or not that survives to this temperature.", "The force constants were fitted to the forces in 36 randomly displaced supercells, with Born charges found by perturbation theory in our DFT code with r²SCAN.", "The strongest bonds set the cubic forces' share, which says little of a loosely held atom.", "The carriers' medians are weighted by the heat that each mode carries, and that of the free path needn't be the product of the other two. These medians follow whichever modes still carry the heat, so more scattering can raise them.", "Branches are counted from the lowest at each wavevector.", "The phonons' mesh has 125 wavevectors, and a listed mode's share of the heat is that of all its equivalent wavevectors together. The modes nearest Γ also stand for the longer waves that the mesh misses, so their shares, and those of the lowest frequencies, depend on the mesh.", "Tunnelling between branches is in the conductivity, and is left out of the shares of the heat and of the medians. Tunnelling isn't calculated again for any figure in grains, with one isotope or without four-phonon scattering.", "The grains' walls are taken to scatter every phonon.", "Wavevectors q are in the reciprocal axes of the conventional cell.", "The remaining notes are on the crystal's structure and ground state.", "The gap in r²SCAN is typically 20 to 30% too narrow, by our tests."], "caution": "The crystal's structure or ground state is in some doubt; see the notes after the results.", "structure": {"cell": {"a": 10.61}, "sites": [["Y", "8a", 0, 0, 0], ["Y", "24d", 0.2825, 0, 0.25], ["O", "48e", 0.0983, 0.1408, 0.6299]], "relaxed_in": "r²SCAN", "starting_structure": "a measured one from the Crystallography Open Database"}, "values": {"conductivity_W_per_m_K": 13, "isotopically_pure_conductivity_W_per_m_K": 13, "conductivity_in_100_nm_grains_W_per_m_K": 6.7, "lattice_thermal_diffusivity_mm2_per_s": 5.9, "isochoric_heat_capacity_MJ_per_m3_K": 2.24, "heat_carriers": {"median_free_path_nm": 130, "median_speed_km_per_s": 3.4, "median_lifetime_ps": 30, "percent_of_heat_capacity_that_carries_half_the_heat": 0.59}, "frequency_below_which_heat_is_carried_cm-1": {"50%": 60, "90%": 142}, "percent_of_heat_by_frequency_cm-1": {"0 to 40": 23, "40 to 60": 18, "60 to 80": 26, "80 to 100": 10, "100 to 120": 11, "120 to 140": 2, "140 to 160": 3, "160 to 180": 3, "180 to 200": 1, "over 200": 4}, "percent_of_heat_by_branch": {"1": 30, "2": 22, "3": 22, "4": 2, "5": 5, "6": 1, "7 to 120": 18}, "modes_that_carry_the_most_heat": [{"branch": 3, "at": "q = (1/5, 1/5, 0)", "equivalent_wavevectors": 12, "frequency_cm-1": 61, "speed_km_per_s": 6.6, "lifetime_ps": 34, "percent_of_heat": 14.6}, {"branch": 1, "at": "q = (1/5, 1/5, 0)", "equivalent_wavevectors": 12, "frequency_cm-1": 29, "speed_km_per_s": 3.2, "lifetime_ps": 130, "percent_of_heat": 13.6}, {"branch": 2, "at": "q = (1/5, 1/5, 0)", "equivalent_wavevectors": 12, "frequency_cm-1": 34, "speed_km_per_s": 3.9, "lifetime_ps": 62, "percent_of_heat": 9.0}, {"branch": 1, "at": "q = (2/5, 1/5, 1/5)", "equivalent_wavevectors": 24, "frequency_cm-1": 53, "speed_km_per_s": 3.4, "lifetime_ps": 39, "percent_of_heat": 6.6}, {"branch": 3, "at": "q = (2/5, 0, 0)", "equivalent_wavevectors": 6, "frequency_cm-1": 83, "speed_km_per_s": 6.4, "lifetime_ps": 29, "percent_of_heat": 4.8}, {"branch": 2, "at": "q = (2/5, 1/5, 1/5)", "equivalent_wavevectors": 24, "frequency_cm-1": 54, "speed_km_per_s": 3.3, "lifetime_ps": 30, "percent_of_heat": 4.6}, {"branch": 5, "at": "q = (2/5, 1/5, 1/5)", "equivalent_wavevectors": 24, "frequency_cm-1": 103, "speed_km_per_s": 5.2, "lifetime_ps": 12, "percent_of_heat": 4.3}, {"branch": 1, "at": "q = (2/5, 2/5, 0)", "equivalent_wavevectors": 12, "frequency_cm-1": 57, "speed_km_per_s": 3.0, "lifetime_ps": 41, "percent_of_heat": 2.5}], "heat_capacity_weighted_anharmonic_linewidth_percent_of_frequency": 1.3, "cubic_forces_at_classical_thermal_displacements_percent_of_harmonic": 14, "four_phonon_percent_of_heat_carrying_phonons_scattering": 2, "tunnelling_percent_of_conductivity": 7}, "measured": ["The measured thermal conductivity of the lattice is 14.8 W/(m K), with 0.02 wt.% of CaO added, at room temperature, from laser-flash thermal diffusivity, on a transparent ceramic (Yin et al., Materials, 2021).", "Defects scatter too, so a real sample's value tends to lie below a perfect crystal's.", "Measured: thermal conductivity 12.8 W/(m K) (295 K).", "Measured: thermal conductivity 13.5 W/(m K) (approximate value).", "Measured: thermal conductivity 14.8 W/(m K) (polycrystal, 99.99% dense, 295 K, laser flash)."], "ground_state": {"method": "r²SCAN", "program": "our DFT code", "energy_above_hull_meV_per_atom": 0, "magnetic_order": "none"}, "notes_on_the_results": {"notes": ["The conductivity would be 2% higher without four-phonon scattering, and 1% higher in the relaxation-time approximation.", "Our own correction for the longest sound waves, which phono3py's mesh samples poorly, gives 19% of the conductivity.", "A separate calculation of its harmonic spectrum, by frozen waves, found no imaginary mode at its own wavevectors.", "The remaining notes are on the crystal's structure and ground state.", "Only estimates put some other structures of this formula higher, so one may still be lower. They rest partly on a stored DFT result in ABINIT's r²SCAN, shifted by a fit to the scale of our DFT code's r²SCAN, and partly on structures that a learned potential relaxed, and DFT didn't."]}, "run_times": {"this_property": ["Drawing of randomly displaced supercells: 3 s on 4 vCPUs (Intel Xeon).", "Our DFT code, r²SCAN single point, 40 runs: from 22 s (120 atoms, 4 k-points) to 2.8 min (200 atoms, 4 k-points) on 16 vCPUs, summing to 42 min.", "Our DFT code, r²SCAN DFPT permittivity and Born charges with their ground state (40 atoms, 3×3×3 k-mesh): 63 s on 16 vCPUs (AMD EPYC).", "phono3py and FourPhonon, phonon Boltzmann transport with three-phonon scattering and randomly sampled four-phonon processes, after a fit of force constants to given forces (40 atoms, 125 three-phonon q-points): 3.0 min on 16 vCPUs (AMD EPYC).", "Together these used 12 vCPU-hours."]}}